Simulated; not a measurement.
{"molecule": "W(CO)4(CNMe)", "what": "How tetracarbonyl(methyl isocyanide)tungsten ionises, takes up an electron and breaks into ions, in the gas", "formula": "C6H3NO4W", "ligands": {"CO": "carbonyl", "CNMe": "methyl isocyanide"}, "about": "Each species is calculated as one molecule in vacuum, in its lowest form found. Molecules are chosen to fill series, and some have never been made.", "series": ["The ions of M(CO)4(CNMe), in the gas", "The ions of W(CO)4L (L neutral), in the gas", "Ions by the loss of CO from M(CO)4(CNMe), in the gas", "Ions by the loss of CO from W(CO)4L (L neutral), in the gas", "Ions by the loss of CNMe from M(CO)4(CNMe), in the gas", "Ions by the loss of L from W(CO)4L (L neutral), in the gas"], "method": {"program": "PySCF 2.15.1, with density fitting. Our own code converges most of its orbitals, by direct minimisation, moves the atoms, and does some of its sums in a faster order.", "structures": "Relaxed in ωB97X-D3(BJ) and def2-TZVP (def2-SVP on C and H past 12 atoms), with core potentials beyond Kr, and with diffuse s and p functions for an anion. Differences of its forces gave the harmonic vibrations. Hirshfeld's charges and spins rest on spherical, spin-restricted Hartree–Fock atoms in their ground configurations, with fractional fillings.", "search": "A neutral's shapes, conformers and spins were searched with the learned potential OrbMol-v2, and then with DFT. Each ion was relaxed in its likely spins, first in def2-SVP, from the neutral's structure, from forms that the potential proposed and, with up to 8 atoms, from stretched and bent ones. It's the lowest form that any start reached, even if its bonds changed. Other isomers weren't searched for, and may lie lower.", "energies": "Differences of single points on those structures, with all electrons and scalar relativity (X2C), in x2c-TZVPPall with diffuse s, p and d functions (on H, x2c-TZVPall with a diffuse s). Each electronic state is the lowest found in ωB97X-D3(BJ), and the other methods start from it. Open shells are unrestricted, and so is a singlet where that was found to lower it. The main method is ωB97M-V, whose VV10 term is added after convergence, and B2GP-PLYP is a double hybrid. Each species has the spin that is lowest in ωB97M-V, unless all three other functionals put another lower. PBE0, and r²SCAN more so, tend to spread a hole or an extra electron too widely, which makes such ions too stable. An anion counts only if it holds its electron, in ωB97M-V and at its own structure, since the energy of one that doesn't depends on the basis.", "shared_terms": "Every method's value includes the same spin–orbit shift, from two-component X2C with Boettger's screening, in a split-valence basis, with 30% exact and 70% non-collinear Slater exchange, whose spin part is scaled where a transition metal's spin would otherwise change. In tests that scaling itself lowered a state by up to 0.14 eV (2% of an ionisation energy), and which states had it isn't recorded. The shift can also miss much of a degenerate level's lowering, which matters most in small radicals of heavy metals. Adiabatic values and thresholds are for 0 K, with the same unscaled zero-point energies. Vertical ones have none. An affinity is positive where the anion lies below the neutral.", "neutrals_whose_search_was_refined_in_PBE0-D3(BJ)_in_dft": ["W(CO)4(CNMe)", "CO", "W(CO)4", "CNMe"]}, "checks_against_measurements": ["On 24 measured vertical ionisation energies of transition metals' compounds (d⁰ and d¹⁰ halides and oxides, metallocenes and two carbonyls), ωB97M-V is off by a mean of 0.22 eV (2.3%), which passes the limit of 5% that was set beforehand, as do its trends. It had no case like this one, so this counts as unchecked.", "On 23 measured adiabatic ionisation energies of transition metals' compounds (small oxides, carbonyls, Cp compounds and three monofluorides), ωB97M-V is off by a mean of 0.22 eV (2.9%), which passes the limit of 5% that was set beforehand, as do its trends. It had no case like this one, so this counts as unchecked.", "On 36 measured adiabatic electron affinities of transition metals' compounds (mostly oxides and carbonyls, with only two halides), ωB97M-V is off by a mean of 0.20 eV (9.8%), which passes the limit of 12% that was set beforehand, as do its trends. It had no case like this one, so this counts as unchecked.", "On 14 measured vertical detachment energies (two thirds of them of metal halides' closed-shell anions), ωB97M-V is off by a mean of 0.13 eV (2.7%), but that is too few to judge. It gave no value for 1 more. Its mean signed error is -2.0%, and its largest is 0.22 eV. Its differences between related molecules are 17% off, and 5 of the 5 that are clearly not zero have the right sign. The other methods' mean errors are PBE0-D3(BJ) 11.1% on 14, r²SCAN-D4 15.0% on 14, B2GP-PLYP-D3(BJ) 5.4% on 14, CCSD(T) 1.2% on 14.", "On 16 measured thresholds of dissociative ionisation (of halomethanes, three hydrides and three carbonyls), ωB97M-V is off by a mean of 0.25 eV (2.1%), which passes the limit of 3% that was set beforehand, as do its trends. It had no case like this one, so this counts as unchecked.", "Vertical affinities and the other thresholds have no check of their own."], "check_of_the_search": "120 of these molecules, of up to 25 atoms, were drawn at random and calculated again from other starts, with twice the search. Of 63 main-group ones, 59 kept their ionisation energies and adiabatic affinity within 0.05 eV (about 0.5% of an ionisation energy), and in 1 a value changed by over 0.2 eV or only one search found the ion. Of 57 with a transition metal, 54 kept their ionisation energies and adiabatic affinity within 0.05 eV (about 0.5% of an ionisation energy), and in none a value changed by over 0.2 eV or only one search found the ion.", "check_in_a_second_code": "Psi4 1.11 repeated ωB97M-V's single points for 56 small molecules drawn at random, from its own first guess and with no search for the electronic state. Of 99 adiabatic ionisation energies and affinities, 88 agree within 0.02 eV (about 0.2% of an ionisation energy, or 1% of an affinity), and 9 differ by over 0.1 eV. In 8 of those Psi4's total energies are the higher, as they would be if it stopped in a higher state. The median difference is 0.3 meV. ", "doubts": ["Some of these results are doubtful; see the notes after them."], "ionisation": {"vertical_ionisation_energy": {"eV": {"ωB97M-V": 7.23, "PBE0-D3(BJ)": 7.55, "r²SCAN-D4": 7.64, "B2GP-PLYP-D3(BJ)": 7.59}, "agreement": "They agree on its sign, and span 0.41 eV (6% of ωB97M-V's).", "of_which_eV": {"spin–orbit": -0.06}}, "adiabatic_ionisation_energy": {"eV": {"ωB97M-V": 7.04, "PBE0-D3(BJ)": 7.45, "r²SCAN-D4": 7.61, "B2GP-PLYP-D3(BJ)": 7.51}, "agreement": "They agree on its sign, and span 0.57 eV (8% of ωB97M-V's).", "of_which_eV": {"zero-point": -0.02, "spin–orbit": -0.04}}, "the_ion's_relaxation_from_the_neutral's_structure_in_ωB97M-V_eV": -0.19, "the_orbital_that_is_emptied_in_ωB97M-V": {"percent_on": {"W 5d": 64, "O 2p": 18, "C 2p": 12, "N 2p": 4}, "rms_radius_Å": 1.9, "without_that_electron_it_is_a": "doublet"}}, "attachment": {"vertical_electron_affinity": {"eV": {"ωB97M-V": 1.29, "PBE0-D3(BJ)": 1.44, "r²SCAN-D4": 1.5, "B2GP-PLYP-D3(BJ)": 1.33}, "agreement": "They agree on its sign, and span 0.21 eV (16% of ωB97M-V's).", "of_which_eV": {"spin–orbit": -0.01}}, "adiabatic_electron_affinity": {"eV": {"ωB97M-V": 1.59, "PBE0-D3(BJ)": 1.78, "r²SCAN-D4": 1.94, "B2GP-PLYP-D3(BJ)": 1.67}, "agreement": "They agree on its sign, and span 0.35 eV (22% of ωB97M-V's).", "of_which_eV": {"zero-point": 0.05, "spin–orbit": -0.01}}, "anion's_vertical_detachment_energy": {"eV": {"ωB97M-V": 2.09, "PBE0-D3(BJ)": 2.22, "r²SCAN-D4": 2.25, "B2GP-PLYP-D3(BJ)": 2.08}, "agreement": "They agree on its sign, and span 0.17 eV (8% of ωB97M-V's).", "of_which_eV": {"spin–orbit": -0.01}}, "the_ion's_relaxation_from_the_neutral's_structure_in_ωB97M-V_eV": -0.25, "the_extra_electron's_orbital_in_the_relaxed_anion_in_ωB97M-V": {"percent_on": {"C 2p": 48, "W 5d": 20, "O 2p": 12, "N 2p": 5, "beyond the free atoms' filled and partly filled shells": 6}, "rms_radius_Å": 2.3, "without_that_electron_it_is_a": "singlet"}}, "breaking": {"a_threshold_is": "The least energy that an electron has to bring, for two parts at rest in their lowest forms. An ion can appear later than that, since no barrier or rate of breaking is calculated, and attachment happens only at the molecule's resonances, which aren't calculated either. A negative threshold means that the step gives out energy. To break a bond into neutrals or an ion pair, an electron usually has to excite the molecule first, which can take several eV more than the energy given. Only the breaks that are listed were calculated, and another, such as one within a ligand or the loss of H2 or HX, may need less.", "breaks": [{"parts": [{"species": "W(CO)3(CNMe)", "name": "tricarbonyl(methyl isocyanide)tungsten", "spins": {"W(CO)3(CNMe)": "singlet", "W(CO)3(CNMe)⁺": "doublet", "W(CO)3(CNMe)⁻": "doublet"}, "in_ωB97M-V_eV": {"adiabatic ionisation energy": 6.91, "adiabatic electron affinity": 1.45}}, {"species": "CO", "name": "carbon monoxide", "spins": {"CO": "singlet", "CO⁺": "doublet"}, "in_ωB97M-V_eV": {"adiabatic ionisation energy": 14.21}, "notes": ["No form of CO⁻ was found that holds its electron and lies less than 1 eV above CO, in ωB97X-D3(BJ) and without zero-point energy."]}], "thresholds": [{"bond dissociation energy at 0 K": "W(CO)4(CNMe) → W(CO)3(CNMe) + CO", "eV": {"ωB97M-V": 1.83, "PBE0-D3(BJ)": 2.03, "r²SCAN-D4": 2.09, "B2GP-PLYP-D3(BJ)": 2.0}, "agreement": "They agree on its sign, and span 0.26 eV (14% of ωB97M-V's).", "of_which_eV": {"zero-point": -0.08, "spin–orbit": -0.01}}, {"dissociative ionisation": "e⁻ + W(CO)4(CNMe) → W(CO)3(CNMe)⁺ + CO + 2 e⁻", "eV": {"ωB97M-V": 8.74, "PBE0-D3(BJ)": 9.33, "r²SCAN-D4": 9.5, "B2GP-PLYP-D3(BJ)": 9.36}, "agreement": "They agree on its sign, and span 0.76 eV (9% of ωB97M-V's).", "of_which_eV": {"zero-point": -0.09, "spin–orbit": -0.04}, "dissociation_energy_of_W(CO)4(CNMe)⁺_into_these_in_ωB97M-V_eV": 1.7}, {"dissociative ionisation": "e⁻ + W(CO)4(CNMe) → W(CO)3(CNMe) + CO⁺ + 2 e⁻", "eV": {"ωB97M-V": 16.04, "PBE0-D3(BJ)": 16.01, "r²SCAN-D4": 15.92, "B2GP-PLYP-D3(BJ)": 16.03}, "agreement": "They agree on its sign, and span 0.12 eV (1% of ωB97M-V's).", "of_which_eV": {"zero-point": -0.08, "spin–orbit": -0.01}, "dissociation_energy_of_W(CO)4(CNMe)⁺_into_these_in_ωB97M-V_eV": 9.01}, {"dissociative attachment": "e⁻ + W(CO)4(CNMe) → W(CO)3(CNMe)⁻ + CO", "eV": {"ωB97M-V": 0.38, "PBE0-D3(BJ)": 0.42, "r²SCAN-D4": 0.32, "B2GP-PLYP-D3(BJ)": 0.5}, "agreement": "They agree on its sign, and span 0.18 eV (47% of ωB97M-V's).", "of_which_eV": {"zero-point": -0.14, "spin–orbit": -0.01}, "dissociation_energy_of_W(CO)4(CNMe)⁻_into_these_in_ωB97M-V_eV": 1.97}, {"ion pair": "e⁻ + W(CO)4(CNMe) → W(CO)3(CNMe)⁻ + CO⁺ + e⁻", "eV": {"ωB97M-V": 14.6, "PBE0-D3(BJ)": 14.4, "r²SCAN-D4": 14.15, "B2GP-PLYP-D3(BJ)": 14.52}, "agreement": "They agree on its sign, and span 0.45 eV (3% of ωB97M-V's).", "of_which_eV": {"zero-point": -0.14, "spin–orbit": -0.01}}]}, {"parts": [{"species": "W(CO)4", "name": "tetracarbonyltungsten", "spins": {"W(CO)4": "singlet", "W(CO)4⁺": "doublet", "W(CO)4⁻": "doublet"}, "in_ωB97M-V_eV": {"adiabatic ionisation energy": 7.83, "adiabatic electron affinity": 1.85}}, {"species": "CNMe", "name": "methyl isocyanide", "spins": {"CNMe": "singlet", "CNMe⁺": "doublet", "CNMe⁻": "doublet"}, "in_ωB97M-V_eV": {"adiabatic ionisation energy": 11.43, "adiabatic electron affinity, to CNMe⁻ (as loosely held pieces)": -0.23}, "notes": ["CNMe⁻ has 1 stretched or broken N–C bond (3.40 Å). Without the long bond, its pieces are CN (Hirshfeld charge -0.92) and CH3 (Hirshfeld charge -0.08).", "In the search's def2-SVP, the lowest form with the neutral's bonds is a doublet 0.9 eV higher, which may not be a minimum."]}], "thresholds": [{"bond dissociation energy at 0 K": "W(CO)4(CNMe) → W(CO)4 + CNMe", "eV": {"ωB97M-V": 2.06, "PBE0-D3(BJ)": 2.25, "r²SCAN-D4": 2.28, "B2GP-PLYP-D3(BJ)": 2.28}, "agreement": "They agree on its sign, and span 0.22 eV (11% of ωB97M-V's).", "of_which_eV": {"zero-point": -0.05, "spin–orbit": -0.01}}, {"dissociative ionisation": "e⁻ + W(CO)4(CNMe) → W(CO)4⁺ + CNMe + 2 e⁻", "eV": {"ωB97M-V": 9.89, "PBE0-D3(BJ)": 10.47, "r²SCAN-D4": 10.64, "B2GP-PLYP-D3(BJ)": 10.58}, "agreement": "They agree on its sign, and span 0.75 eV (8% of ωB97M-V's).", "of_which_eV": {"zero-point": -0.07, "spin–orbit": -0.03}, "dissociation_energy_of_W(CO)4(CNMe)⁺_into_these_in_ωB97M-V_eV": 2.85}, {"dissociative ionisation": "e⁻ + W(CO)4(CNMe) → W(CO)4 + CNMe⁺ + 2 e⁻", "eV": {"ωB97M-V": 13.49, "PBE0-D3(BJ)": 13.43, "r²SCAN-D4": 13.34, "B2GP-PLYP-D3(BJ)": 13.54}, "agreement": "They agree on its sign, and span 0.20 eV (1% of ωB97M-V's).", "of_which_eV": {"zero-point": -0.05, "spin–orbit": -0.01}, "dissociation_energy_of_W(CO)4(CNMe)⁺_into_these_in_ωB97M-V_eV": 6.45}, {"dissociative attachment": "e⁻ + W(CO)4(CNMe) → W(CO)4⁻ + CNMe", "eV": {"ωB97M-V": 0.2, "PBE0-D3(BJ)": 0.22, "r²SCAN-D4": 0.12, "B2GP-PLYP-D3(BJ)": 0.3}, "agreement": "They agree on its sign, and span 0.18 eV (90% of ωB97M-V's).", "of_which_eV": {"zero-point": -0.09, "spin–orbit": -0.03}, "dissociation_energy_of_W(CO)4(CNMe)⁻_into_these_in_ωB97M-V_eV": 1.79}, {"dissociative attachment": "e⁻ + W(CO)4(CNMe) → W(CO)4 + CNMe⁻ (as loosely held pieces)", "eV": {"ωB97M-V": 2.29, "PBE0-D3(BJ)": 2.56, "r²SCAN-D4": 2.37, "B2GP-PLYP-D3(BJ)": 2.45}, "agreement": "They agree on its sign, and span 0.27 eV (12% of ωB97M-V's).", "of_which_eV": {"zero-point": -0.31, "spin–orbit": -0.01}, "dissociation_energy_of_W(CO)4(CNMe)⁻_into_these_in_ωB97M-V_eV": 3.87}, {"ion pair": "e⁻ + W(CO)4(CNMe) → W(CO)4⁺ + CNMe⁻ (as loosely held pieces) + e⁻", "eV": {"ωB97M-V": 10.12, "PBE0-D3(BJ)": 10.79, "r²SCAN-D4": 10.74, "B2GP-PLYP-D3(BJ)": 10.76}, "agreement": "They agree on its sign, and span 0.67 eV (7% of ωB97M-V's).", "of_which_eV": {"zero-point": -0.33, "spin–orbit": -0.03}}]}], "notes": ["In ωB97M-V the lowest dissociative ionisation here is e⁻ + W(CO)4(CNMe) → W(CO)3(CNMe)⁺ + CO + 2 e⁻, at 8.74 eV. It's the lowest in the other methods too.", "In ωB97M-V the lowest dissociative attachment here is e⁻ + W(CO)4(CNMe) → W(CO)4⁻ + CNMe, at 0.20 eV. It's the lowest in the other methods too."]}, "structures": [{"species": "W(CO)4(CNMe)", "spin": "singlet", "in_ωB97X-D3(BJ)": {"parts": [{"part": "W", "count": 1, "Hirshfeld_charge_e": 0.12}, {"part": "CO", "count": 2, "distances_Å": {"W–C": 2.054}, "Hirshfeld_charge_e": -0.04}, {"part": "CO", "count": 1, "distances_Å": {"W–C": 2.026}, "Hirshfeld_charge_e": -0.08}, {"part": "CO", "count": 1, "distances_Å": {"W–C": 1.936}, "Hirshfeld_charge_e": -0.14}, {"part": "CNMe", "count": 1, "distances_Å": {"W–C": 2.137}, "Hirshfeld_charge_e": 0.18}], "angles_degrees": {"C–W–C": [88, 89, 90, 91, 93, 176, 177]}, "zero_point_energy_eV": 2.206, "atoms_Å": "W 0.000 0.000 0.000; C 0.509 1.380 -1.433; O 0.866 2.145 -2.208; C -0.374 -1.369 1.484; O -0.508 -2.130 2.329; C 0.014 1.474 1.391; O 0.047 2.306 2.183; C 1.891 -0.289 0.299; O 3.022 -0.474 0.466; C -0.135 -1.536 -1.479; N -0.169 -2.382 -2.276; C -0.149 -3.426 -3.237; H 0.726 -4.068 -3.061; H -0.089 -2.999 -4.248; H -1.064 -4.029 -3.149"}}, {"species": "W(CO)4(CNMe)⁺", "spin": "doublet", "⟨S²⟩_in_ωB97M-V": 0.76, "spins_relaxed": ["doublet", "quartet"], "starts_relaxed": {"by the learned potential": 56, "by DFT": 5}, "in_ωB97X-D3(BJ)": {"parts": [{"part": "W", "count": 1, "Hirshfeld_charge_e": 0.31, "Hirshfeld_spin": 0.66}, {"part": "CO", "count": 2, "distances_Å": {"W–C": 2.075}, "Hirshfeld_charge_e": 0.07, "Hirshfeld_spin": 0.0}, {"part": "CO", "count": 1, "distances_Å": {"W–C": 2.101}, "Hirshfeld_charge_e": 0.13, "Hirshfeld_spin": 0.11}, {"part": "CO", "count": 1, "distances_Å": {"W–C": 1.995}, "Hirshfeld_charge_e": 0.08, "Hirshfeld_spin": 0.17}, {"part": "CNMe", "count": 1, "distances_Å": {"W–C": 2.174}, "Hirshfeld_charge_e": 0.35, "Hirshfeld_spin": 0.06}], "angles_degrees": {"C–W–C": [89, 90, 91, 97, 172, 179]}, "zero_point_energy_eV": 2.185, "atoms_Å": "W 0.000 0.000 0.000; C 0.419 1.382 -1.490; O 0.676 2.132 -2.301; C -0.447 -1.406 1.457; O -0.659 -2.181 2.257; C -0.131 1.544 1.419; O -0.199 2.376 2.183; C 1.946 -0.232 0.374; O 3.057 -0.376 0.579; C -0.162 -1.556 -1.509; N -0.237 -2.385 -2.306; C -0.320 -3.416 -3.293; H 0.521 -4.108 -3.146; H -0.268 -2.962 -4.292; H -1.271 -3.951 -3.165"}}, {"species": "W(CO)4(CNMe)⁻", "spin": "doublet", "⟨S²⟩_in_ωB97M-V": 0.77, "spins_relaxed": ["doublet", "quartet"], "starts_relaxed": {"by the learned potential": 28, "by DFT": 4}, "in_ωB97X-D3(BJ)": {"parts": [{"part": "W", "count": 1, "Hirshfeld_charge_e": -0.03, "Hirshfeld_spin": 0.33}, {"part": "CO", "count": 2, "distances_Å": {"W–C": 2.038}, "Hirshfeld_charge_e": -0.17, "Hirshfeld_spin": 0.13}, {"part": "CO", "count": 1, "distances_Å": {"W–C": 1.947}, "Hirshfeld_charge_e": -0.24, "Hirshfeld_spin": -0.07}, {"part": "CO", "count": 1, "distances_Å": {"W–C": 2.029}, "Hirshfeld_charge_e": -0.21, "Hirshfeld_spin": 0.2}, {"part": "CNMe", "count": 1, "distances_Å": {"W–C": 2.055}, "Hirshfeld_charge_e": -0.18, "Hirshfeld_spin": 0.3}], "angles_degrees": {"C–W–C": [89, 90, 92, 95, 99, 166, 176]}, "zero_point_energy_eV": 2.156, "atoms_Å": "W 0.000 0.000 0.000; C 1.447 -1.433 0.093; O 2.269 -2.249 0.125; C 0.192 0.169 -1.930; O 0.314 0.279 -3.087; C -1.426 -1.441 -0.085; O -2.245 -2.267 -0.122; C -1.447 1.435 0.055; O -2.272 2.250 0.066; C 1.386 1.406 0.568; N 2.199 2.231 0.915; C 3.072 3.096 0.157; H 2.861 4.149 0.404; H 2.942 2.950 -0.930; H 4.122 2.893 0.422"}}], "notes_on_the_results": {"doubts": ["ωB97M-V lies 0.61 eV outside the other functionals' range for e⁻ + W(CO)4(CNMe) → W(CO)4⁺ + CNMe⁻ (as loosely held pieces) + e⁻ (and over 0.3 eV for the vertical ionisation energy, the adiabatic ionisation energy and 2 more thresholds), so the main value is unsure. In smaller compounds of transition metals where it did so, CCSD(T) usually lay towards the others."]}, "run_times": ["ωB97X-D3(BJ) relaxations of a neutral species, with its vibrations, and its single points in four functionals and with spin–orbit coupling, and its ions at that structure, its Hartree–Fock orbitals and its dipole in small fields, in PySCF (15 atoms): 1,456 s on 16 vCPUs (AMD EPYC).", "search over the ions' shapes, conformers and spins, with the learned potential OrbMol-v2, 4 runs (6 to 15 atoms): 18 to 113 s each on 4 vCPUs (AMD EPYC, Intel Xeon).", "ωB97X-D3(BJ) relaxations of a cation, with its vibrations, and its single points in four functionals and with spin–orbit coupling, in PySCF (15 atoms): 1,545 s on 16 vCPUs (Intel Xeon).", "ωB97X-D3(BJ) relaxations of an anion, with its vibrations, and its single points in four functionals and with spin–orbit coupling, in PySCF (15 atoms): 2,615 s on 16 vCPUs (AMD EPYC).", "search over shapes, conformers and spins, with the learned potential OrbMol-v2 (13 atoms): 80 s on 4 vCPUs (AMD EPYC).", "ωB97X-D3(BJ) relaxations of a neutral species, with its vibrations, and its single points in four functionals and with spin–orbit coupling, and its ions at that structure, its Hartree–Fock orbitals and its dipole in small fields, in PySCF, 2 runs (9 to 13 atoms): 1,508 to 2,078 s each on 8 vCPUs (AMD EPYC).", "ωB97X-D3(BJ) relaxations of a cation, with its vibrations, and its single points in four functionals and with spin–orbit coupling, in PySCF, 2 runs (9 to 13 atoms): 1,222 to 2,378 s each on 8 vCPUs (AMD EPYC).", "ωB97X-D3(BJ) relaxations of an anion, with its vibrations, and its single points in four functionals and with spin–orbit coupling, in PySCF, 2 runs (9 to 13 atoms): 2,038 to 2,426 s each on 8 vCPUs (AMD EPYC).", "ωB97X-D3(BJ) relaxations of a neutral species, with its vibrations, and its single points in four functionals and with spin–orbit coupling, and its ions at that structure, its Hartree–Fock orbitals and its dipole in small fields, in PySCF, 2 runs (2 to 6 atoms): 21 to 98 s each on 4 vCPUs (AMD EPYC).", "ωB97X-D3(BJ) relaxations of a cation, with its vibrations, and its single points in four functionals and with spin–orbit coupling, in PySCF, 2 runs (2 to 6 atoms): 26 to 166 s each on 4 vCPUs (AMD EPYC).", "ωB97X-D3(BJ) relaxations of an anion, in PySCF (2 atoms): 14 s on 4 vCPUs (AMD EPYC).", "ωB97X-D3(BJ) relaxations of an anion, with its vibrations, and its single points in four functionals and with spin–orbit coupling, in PySCF (6 atoms): 338 s on 4 vCPUs (AMD EPYC)."]}